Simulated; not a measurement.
{"guest": "Cu", "face": "CoAl(110)", "about": "Cu in place of Al, from the face inwards. That bears on whether it gathers at the face of a growing film of CoAl, or is buried in it. The face was cut from the crystal with a = 2.84 Å, with Al and Co outermost. It's the face that NiAl and RhAl have lowest in rev-vdW-DF2, and its surface energy is 5% above that of CoAl's own lowest, (210), at the middle of the film's range of chemical potentials. In r²SCAN+rVV10 a thinner clean slab has a lower magnetic state, which isn't used.", "method": "Plane-wave PAW DFT in VASP 6.6.1, with its usual datasets at 450 eV. rev-vdW-DF2 made the structures, from the proposals of the learned potential PET-MAD. RPBE, BEEF-vdW and r²SCAN+rVV10 are single points on those, with all lengths scaled to each one's own lattice. The face is an ideal one, in a small cell with no other defect, and energies are electronic unless they say otherwise. The slab is Al36Co36, 10.1 Å thick with its lowest 24 atoms held, in a cell of 0.68 nm² by 23.5 Å. Its k-mesh is 3×3 for structures and 4×4 shifted for energies, which are extrapolated from a Gaussian smearing of 0.2 eV, and have a dipole correction. The slab's runs have no spin, and each state was tested for a magnet from one start in rev-vdW-DF2. Against rev-vdW-DF2's, lengths are +1.3% in RPBE, +0.7% in BEEF-vdW, -0.7% in r²SCAN+rVV10. The guest is counted from solid Cu, and the atom that it replaces from solid Al, which needn't be in equilibrium with this compound.", "search": "One Al atom was replaced in each of 3 of its planes. At each site, PET-MAD relaxed 32 starts up to 1.5 Å off the site, and DFT the lowest one or two that stayed within 2.4 Å of it and left the other atoms on theirs. Any structure in which whole planes of the film had slid was set aside, even if lower, since these values are for the unfaulted film. The guest may be lower between the atoms, on top of the face, or where a neighbour has filled the site, none of which is sought here, and nor is any barrier.", "known_errors": ["Our check against measurements, mostly quoted ones, had only lone atoms in pure metals, with no halogen and only two on a lattice site. It added the interstitials' zero-point energies. For the deepest H's energy against the enthalpy of solution in the bulk, in 14 cases (H), rev-vdW-DF2 was off by a mean 0.11 eV (24% of their mean size), and by 21% in the changes between them, which met our mark. The first figure is 42% in RPBE, 52% in BEEF-vdW and 23% in r²SCAN+rVV10. For the face's state against the deepest, beside the enthalpy of segregation, in 15 cases (C, S, Si and H), rev-vdW-DF2 was off by a mean 0.29 eV (23% of their mean size), and by 56% in the changes between them, which missed our mark. The first figure is 25% in RPBE, 25% in BEEF-vdW and 30% in r²SCAN+rVV10. Those on a lattice site were off by 0.70 eV (50%) and 0.75 eV (79%), against measurements that we had marked beforehand as weak.", "In random samples, the differences between a case's states and tops moved by a mean 0.01 eV (1% of their mean size) and at most 0.10 eV, in 174 cases, with two more k-points each way in rev-vdW-DF2. Lone atoms' formation energies then moved by a mean 0.01 eV (1% of their mean size) and at most 0.14 eV, in 171 cases. The Bader charges' grid wasn't tested.", "Our DFT code, a second code with its own datasets, differed on the energies between states and tops by a mean 0.02 eV (1% of their mean size) and at most 0.14 eV, in 122 cases, and in r²SCAN+rVV10 by a mean 0.02 eV (1% of their mean size) and at most 0.15 eV, in 122 cases. It didn't repeat the formation energies.", "On lattice sites, a larger slab moved those differences in rev-vdW-DF2 by a mean 0.11 eV (13% of their mean size) and at most 0.53 eV, in 18 cases, and the formation energies by a mean 0.09 eV (5% of their mean size) and at most 0.59 eV, in 20 cases.", "Between the atoms, a larger slab moved those differences in rev-vdW-DF2 by a mean 0.08 eV (4% of their mean size) and at most 0.37 eV, in 9 cases, and the formation energies by a mean 0.05 eV (4% of their mean size) and at most 0.20 eV, in 9 cases.", "With three times the starts, on the same potential, 1 of 119 states and 1 of 15 tops were new or over 0.05 eV lower."], "sites": [{"site_under_the_outermost_atoms_Å": 0.0, "the_guest_lies": "in the site", "formation_energy_eV": {"rev-vdW-DF2": 1.77, "RPBE": 1.62, "BEEF-vdW": 1.65, "r²SCAN+rVV10": 1.93, "range": "0.31 eV, 18% of their mean size", "signs": "agree"}, "energy_over_that_at_4.1_Å_eV": {"rev-vdW-DF2": -0.03, "RPBE": -0.13, "BEEF-vdW": -0.16, "r²SCAN+rVV10": -0.06, "range": "0.13 eV, of values near zero", "signs": "too near zero to tell"}, "in_rev-vdW-DF2": {"move_off_the_site_Å": 0.06, "height_over_the_clean_face's_outermost_atoms_Å": -0.06, "nearest_neighbours_Å": {"Co": [2.47, 2.47, 2.48, 2.48, 2.51, 2.51], "Al": [2.78, 2.78, 2.88, 2.88]}, "bader_charge_e": -0.16, "largest_move_of_a_film_atom_Å": 0.06, "it_and_its_neighbours_Å": "Cu 0.00 0.00 -0.06; Co -2.38 0.64 -0.22; Co 2.38 -0.64 -0.22; Co -1.45 -2.00 -0.22; Co 1.45 2.00 -0.22; Co 0.47 -1.33 -2.14; Co -0.47 1.33 -2.14; Al 0.93 -2.62 -0.01; Al -0.93 2.62 -0.01; Al 1.89 0.67 -2.13; Al -1.89 -0.67 -2.13"}}, {"site_under_the_outermost_atoms_Å": 2.1, "the_guest_lies": "in the site", "formation_energy_eV": {"rev-vdW-DF2": 1.86, "RPBE": 1.82, "BEEF-vdW": 1.89, "r²SCAN+rVV10": 2.08, "range": "0.26 eV, 14% of their mean size", "signs": "agree"}, "energy_over_that_at_4.1_Å_eV": {"rev-vdW-DF2": 0.06, "RPBE": 0.07, "BEEF-vdW": 0.08, "r²SCAN+rVV10": 0.09, "range": "0.03 eV, of values near zero", "signs": "agree"}, "in_rev-vdW-DF2": {"move_off_the_site_Å": 0.03, "height_over_the_clean_face's_outermost_atoms_Å": -2.15, "nearest_neighbours_Å": {"Co": [2.4, 2.4, 2.46, 2.46, 2.46, 2.46, 2.46, 2.46], "Al": [2.78, 2.78, 2.83, 2.83, 2.9, 2.9]}, "bader_charge_e": -0.14, "largest_move_of_a_film_atom_Å": 0.05, "it_and_its_neighbours_Å": "Cu 0.00 0.00 -2.15; Co 0.48 -1.35 -0.23; Co -0.48 1.36 -0.23; Co -2.37 0.68 -2.13; Co 2.37 -0.68 -2.13; Co -0.48 1.35 -4.16; Co 0.48 -1.35 -4.16; Co -1.42 -2.01 -2.14; Co 1.42 2.01 -2.14; Al 1.87 0.66 -4.10; Al -1.87 -0.66 -4.10; Al -0.94 2.67 -2.14; Al 0.94 -2.67 -2.14; Al -1.88 -0.66 -0.05; Al 1.88 0.66 -0.05"}}, {"site_under_the_outermost_atoms_Å": 4.1, "the_guest_lies": "in the site", "formation_energy_eV": {"rev-vdW-DF2": 1.8, "RPBE": 1.75, "BEEF-vdW": 1.81, "r²SCAN+rVV10": 1.99, "range": "0.24 eV, 13% of their mean size", "signs": "agree"}, "in_rev-vdW-DF2": {"move_off_the_site_Å": 0.01, "height_over_the_clean_face's_outermost_atoms_Å": -4.13, "nearest_neighbours_Å": {"Co": [2.46, 2.46, 2.47, 2.47, 2.47, 2.47, 2.47, 2.47], "Al": [2.81, 2.81, 2.81, 2.81, 2.81, 2.81]}, "bader_charge_e": -0.15, "largest_move_of_a_film_atom_Å": 0.03, "it_and_its_neighbours_Å": "Cu 0.00 0.00 -4.13; Co 0.48 -1.35 -2.13; Co -0.47 1.35 -2.13; Co -2.38 0.67 -4.14; Co 2.38 -0.67 -4.14; Co -0.48 1.35 -6.15; Co 0.47 -1.35 -6.15; Co -1.43 -2.02 -4.14; Co 1.43 2.02 -4.14; Al -0.94 2.65 -4.13; Al 0.94 -2.65 -4.13; Al 1.87 0.66 -6.12; Al -1.87 -0.66 -2.14; Al -1.87 -0.66 -6.12; Al 1.87 0.66 -2.14"}}], "run_times": ["rev-vdW-DF2 single points on a crystal at several volumes in VASP, 3 runs (1 to 2 atoms): 338 to 406 s each on 16 vCPUs (AMD EPYC).", "RPBE single points on a crystal at several volumes in VASP, 3 runs (1 to 2 atoms): 19 to 24 s each on 16 vCPUs (AMD EPYC).", "BEEF-vdW single points on a crystal at several volumes in VASP, 3 runs (1 to 2 atoms): 333 to 388 s each on 16 vCPUs (AMD EPYC).", "r²SCAN+rVV10 single points on a crystal at several volumes in VASP, 3 runs (1 to 2 atoms): 81 to 100 s each on 16 vCPUs (AMD EPYC).", "a search with the learned potential PET-MAD, 4 runs (72 atoms): 37 to 66 s each on 16 vCPUs (AMD EPYC).", "rev-vdW-DF2 relaxation of a slab in VASP, with the learned potential PET-MAD choosing the steps, 5 runs (72 atoms): 471 to 706 s each on 16 vCPUs (AMD EPYC, Intel Xeon).", "rev-vdW-DF2 single point on a slab in VASP, with Bader's charges by critic2, 4 runs (72 atoms): 444 to 681 s each on 16 vCPUs (AMD EPYC).", "RPBE, BEEF-vdW and r²SCAN+rVV10 single points on a slab in VASP, 4 runs (72 atoms): 2,405 to 3,664 s each on 16 vCPUs (AMD EPYC).", "rev-vdW-DF2 test for spin in VASP, 4 runs (72 atoms): 4,205 to 13,429 s each on 16 vCPUs (AMD EPYC, Intel Xeon)."]}